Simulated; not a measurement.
{"formula": "NaLiPbF6", "space_group": "P-31c", "property": "band gap under pressure", "method": {"name": "r²SCAN, from cells of slightly less and more volume with the shape and atoms relaxed, at 0 K", "program": "dft", "known_error": "In our tests of r²SCAN on nine mostly stiff crystals without moments, the gap's dE/d ln V was on average 1.0 eV from the measured one and its dE/dP 7 meV per GPa, though a soft crystal's error per GPa can be many times that."}, "notes": ["The slopes leave out spin–orbit coupling, which can change them.", "The remaining notes are on the crystal's structure and ground state.", "The gap of a halide in r²SCAN is typically 25 to 35% too narrow, by our tests."], "caution": "Some of these results are doubtful; see the notes after them.", "values": {"gap_slope_with_pressure_meV_per_GPa": -2.5, "gap_slope_with_log_volume_eV": 0.08, "least_direct_gap_slope_with_log_volume_eV": null, "hydrostatic_bulk_modulus_GPa": 32.9}, "structure": {"cell": {"a": 5.356, "c": 9.72}, "sites": [["Na", "2b", 0, 0, 0], ["Li", "2c", "1/3", "2/3", 0.25], ["Pb", "2d", "2/3", "1/3", 0.25], ["F", "12i", 0.0068, 0.3579, 0.1363]], "relaxed_in": "r²SCAN", "starting_structure": "a calculated one from the Alexandria database"}, "ground_state": {"method": "r²SCAN", "program": "dft", "energy_above_hull_meV_per_atom": 22, "band_gap_eV": 4.23, "band_gap_with_spin_orbit_eV": 4.25, "magnetic_order": "none"}, "notes_on_the_results": {"notes": ["With 2% less and more volume (steps of 0.02 in ln V), and the shape and atoms relaxed, the pressure changes by +0.69 and −0.62 GPa, which is a bulk modulus of 32.9 GPa. Each 1% of volume changes a by 0.18% and c by 0.65%.", "The r²SCAN gap changes by −3 meV when squeezed and by +1 meV when stretched, so dE/d ln V is 0.08 eV and dE/dP is −2.5 meV per GPa. The two sides differ, so that slope is rough.", "The least direct gap changes by −16 meV when squeezed and by −3 meV when stretched. Those make no single slope. The squeezed side alone gives a dE/d ln V of 0.81 eV and the stretched side −0.13, and neither counts as a result.", "A slope of under 1 eV in the volume is within the method's error, so even its sign is unsure."]}, "run_times": {"this_property": ["r²SCAN relaxation in a fixed cell, 5 runs (18 atoms, 196 k-points): from 7 s (1 step) to 25 s (4 steps) on 16 vCPUs (Intel Xeon), summing to 79 s.", "r²SCAN single point with band energies, 3 runs (18 atoms, 48 k-points, bands at 31 k-points): 15 to 18 s each on 4 vCPUs (Intel Xeon), summing to 48 s.", "Together these used 24 vCPU-minutes."]}}